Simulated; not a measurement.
{"property": "adsorption energy", "adsorbate": "ZnEt2", "adsorbate_name": "diethylzinc", "adsorbate_formula": "C4H10Zn", "surface": "W(110), with half a layer of O in threefold hollows (2×1)", "series": ["Adsorption of ZnEt2 on metals with adsorbed O, changing the metal, with its usual cover of O"], "definition": "The energy of the slab with one adsorbate, less those of the relaxed clean slab and the free adsorbate, so that a negative one means binding. It has no zero-point, thermal or spin–orbit term.", "method": "Plane-wave PAW DFT, with a dipole correction and Gaussian smearing of 0.2 eV, extrapolated to none. r²SCAN+rVV10 relaxed the slabs at a cutoff of 570 eV with a Γ-centred 3×3 mesh. rev-vdW-DF2 and vdW-DF2 each relaxed the lowest structure and its references again, with no search of its own (so a looser form may be lower in it) and with the slab scaled to its own lattice, at 510 eV (570 for vdW-DF2). The free adsorbate is in a box, at Γ with 0.01 eV of smearing, relaxed from a conformer that the learned potential OrbMol chose. The DFT code's cutoffs are the middle of a smooth edge, and its single points have its search for lower electronic states. The slab's runs have no spin.", "slab": "The slab was cut from the bulk crystal, with 4 atomic layers. The lowest 2 are held at the bulk's places. Its cell has 64 W and 8 O, and one adsorbate on one side, which is 0.88 per nm².", "search": "The learned potential PET-MAD with D3 and another learned potential proposed poses from 240 starts and 48 further moves. DFT took a few steps in 13 trials, and went on to relax 8. The search was for the whole molecule, and didn't look for its reactions, whose products may lie much lower. Starts were put in contact, so a barrier may lie between the gas and a structure here.", "known_errors": "This sort of face wasn't checked against measurements. On others r²SCAN+rVV10 mostly bound small adsorbates too strongly, with mean errors of 23% for atoms, radicals and CO on bare metals, 31% for other molecules there and 41% on bare conducting compounds. Against the RPA on its own structures, on Cu, Ru, Mo and TiN, r²SCAN+rVV10 bound molecules more strongly by 0.42 eV on average (44%, in 38 cases), and atoms and radicals by 0.45 eV (12%, in 17). rev-vdW-DF2 did so by 21% and 13%. In 70 random cases, two searches that were at least as thorough as this one differed by over 0.05 eV in five (by up to 1.2 eV, or about 50%), and in a sixth only one of them found a minimum with the molecule whole. So a lower structure is missed in a few per cent or more. In 25 cases, 1.3 to 2 times the area moved the energy by 0.02 eV on average (1%), and 0.19 at most. On ten metallic faces two more held layers moved CO's and O's energies by 0.06 eV on average (2%), and by 0.13 at most.", "adsorption_energy_eV": {"r²SCAN+rVV10": -1.33, "rev-vdW-DF2": -1.0, "vdW-DF2": null}, "why_null": {"vdW-DF2": "It didn't keep this form in that functional. It is split into C2H5Zn (bonded to the surface's W) and C2H5 (bonded to the surface's W). Within the adsorbate 1 Zn–C bond opened."}, "agreement": "The 2 functionals agree on the sign. They span 0.33 eV, or 25% of r²SCAN+rVV10's value.", "lower_product_from_another_start": {"about": "So in r²SCAN+rVV10 the whole adsorbate is at best metastable. The barrier to this wasn't calculated and may be high, and other products may lie lower.", "binding": "It is split into C2H5Zn (bonded to the surface's W) and C2H5 (bonded to the surface's W). Within the adsorbate 1 Zn–C bond opened.", "energy_from_the_same_zero_eV": {"r²SCAN+rVV10": -2.14, "rev-vdW-DF2": -1.82, "vdW-DF2": -1.1}}, "log10_of_the_desorption_rate_per_s": {"about": "Only an estimate, which takes the binding energy for the barrier. Its prefactor of 1e16 per second is assumed, and could be off by two or three powers of ten. Each 0.1 eV of error in the energy is about another, and r²SCAN+rVV10 mostly binds too strongly, so the true rate is probably higher, and may lie outside the range. A reaction may come first.", "150 °C": {"r²SCAN+rVV10": 0, "range_over_the_functionals": [0, 4]}, "300 °C": {"r²SCAN+rVV10": 4, "range_over_the_functionals": [4, 7]}}, "in_r²SCAN+rVV10": {"geometry": {"about": "A bond here is a distance within 0.4 Å of the sum of two covalent radii, or 0.3 Å with H.", "binding": "Its Zn is bonded to 3 W of the surface; 1 of its C is bonded to 1 W of the surface.", "bonds_to_the_surface": {"adsorbate Zn (which had bonds to 2 C) to surface W (which had 1 O among its neighbours)": {"ang": [2.69, 2.77], "bond_index_ICOBI": [0.15, 0.11]}, "adsorbate C (which had bonds to 1 C, 2 H and 1 Zn) to surface W (which had 1 O among its neighbours)": {"ang": [2.39], "bond_index_ICOBI": [0.49]}, "adsorbate Zn (which had bonds to 2 C) to surface W (which had 2 O among its neighbours)": {"ang": [2.92], "bond_index_ICOBI": [0.07]}}, "height_of_its_lowest_Zn_over_the_outermost_O_ang": 1.05, "its_most_changed_bonds_free_and_adsorbed_ang": {"Zn–C": [[1.93, 2.16], [1.93, 1.963]], "C–C": [[1.534, 1.524], [1.534, 1.524]]}, "angles_free_and_adsorbed_deg": {"at its bonded Zn": [[179.8], [119.6]]}, "largest_move_in_the_slab_but_for_H_ang": {"W": 0.27}, "shortest_distance_to_its_periodic_images_ang": 4.43}, "parts_of_the_energy_eV": {"straining_the_slab": 0.56, "straining_the_adsorbate": 1.47, "between_its_periodic_images_without_the_slab": -0.01, "joining_the_two_in_those_shapes": -3.35}, "rVV10's_term_within_the_whole_eV": -0.66, "bader_charges_e": {"net_on_the_adsorbate's_atoms": -0.03, "at_its_closest_bonds_before_and_after": {"adsorbate C (which had bonds to 1 C, 2 H and 1 Zn)": [-0.31, -0.43], "surface W (which had 1 O among its neighbours)": [0.38, 0.32], "adsorbate Zn (which had bonds to 2 C)": [0.78, 0.6], "surface W (which had 2 O among its neighbours)": [0.65, 0.64]}}, "dipole_of_the_free_adsorbate_debye": 0.04, "work_function_clean_and_covered_eV": [5.13, 4.67], "d_band_centre_of_the_clean_site_from_the_fermi_level_eV": {"W": -0.18}, "other_relaxed_structures": [{"binding": "Its Zn is bonded to 4 W of the surface; 1 of its C is bonded to 1 W of the surface; 1 of its H is bonded to 1 W of the surface.", "closest_bonds": ["adsorbate Zn (which had bonds to 2 C) to surface W (which had 1 O among its neighbours), 2.69 Å", "adsorbate Zn (which had bonds to 2 C) to surface W (which had 1 O among its neighbours), 2.80 Å"], "energy_from_the_same_zero_eV": -1.3}, {"binding": "Its H is near enough to the surface's W for a long or partial bond.", "closest_bonds": ["adsorbate H (which had bonds to 1 C) to surface W (which had 1 O among its neighbours), 2.44 Å"], "energy_from_the_same_zero_eV": -0.96}], "structure": {"about": "In Å, from the slab's nearest atom, with z along the outward normal.", "cell_ang": [[10.951, 0.0, 0.0], [-3.65, 10.325, 0.0], [0.0, 0.0, 32.0]], "adsorbate": ["Zn -3.79 3.07 1.05", "C -4.40 5.58 2.50", "C -4.52 4.06 2.58", "H -4.78 6.06 3.40", "H -3.37 5.91 2.35", "H -4.99 5.98 1.66", "H -5.57 3.76 2.67", "H -4.00 3.68 3.46", "C -3.48 0.41 2.20", "C -2.56 1.33 1.41", "H -3.63 -0.55 1.69", "H -3.05 0.20 3.18", "H -4.49 0.82 2.36", "H -2.12 2.11 2.05", "H -1.65 0.78 1.12"], "nearest_atoms_of_the_slab": ["O 0.00 0.00 0.00", "O -0.75 2.70 0.06", "W -2.40 1.74 -0.94", "O -5.51 -0.01 -0.01", "W -3.25 4.38 -1.23", "O -4.58 -2.58 -0.01", "W -1.45 -0.82 -1.22", "O -6.41 2.57 -0.01", "W -4.08 -0.93 -1.15", "O -1.79 5.20 0.00", "W -5.03 1.63 -1.17", "O -7.30 5.17 0.00", "O -2.76 7.76 -0.01", "W -4.18 6.93 -1.19", "W 0.48 1.67 -1.15", "W -5.88 4.25 -1.15", "W -6.80 6.82 -1.15"]}}, "as_the_other_functionals_relaxed_it": {"rev-vdW-DF2": {"lattice_longer_by_percent": 0.3, "bond_from_its_Zn_to_W_ang": 2.72}}, "orbital_levels_from_the_vacuum_eV": {"about": "An empty level within 1.2 eV of the vacuum is left out.", "r²SCAN+rVV10": {"free_adsorbate": {"highest_filled": -5.64}}}, "runs_below": "They are those on the slab with its adsorbate, and any that ran out of memory. The references' had like inputs, and are left out with their warnings. The first steps were stopped after six on purpose, which the DFT code can call a failure.", "run_times": ["run in the DFT code that needed more memory, 10 runs: 34 to 3,025 s each on 8 vCPUs (AMD EPYC, Intel Xeon).", "relaxations with a learned potential, and not DFT (87 atoms): 29 s on one shared H100.", "search for poses with the learned potential PET-MAD-S 1.6.0 and D3 (87 atoms): 732 s on 16 vCPUs (Intel Xeon).", "r²SCAN+rVV10 first steps from several poses in the DFT code, 4 runs (87 atoms): 1,208 to 2,086 s each on 8 vCPUs (AMD EPYC).", "r²SCAN+rVV10 relaxation, 6 runs (87 atoms): 346 to 4,056 s each on 16 vCPUs (AMD EPYC, Intel Xeon).", "r²SCAN+rVV10 relaxation, 2 runs (87 atoms): 164 to 971 s each on 8 vCPUs (AMD EPYC).", "r²SCAN+rVV10 single point, 4 runs (87 atoms): 231 to 936 s each on 16 vCPUs (AMD EPYC, Intel Xeon).", "rev-vdW-DF2 relaxation, 2 runs (87 atoms): 807 to 941 s each on 8 vCPUs (AMD EPYC, Intel Xeon).", "rev-vdW-DF2 single point, 2 runs (87 atoms): 87 to 90 s each on 16 vCPUs (Intel Xeon).", "vdW-DF2 relaxation, 2 runs (87 atoms): 670 to 3,112 s each on 16 vCPUs (AMD EPYC, Intel Xeon).", "vdW-DF2 single point, 2 runs (87 atoms): 147 to 170 s each on 16 vCPUs (Intel Xeon)."]}